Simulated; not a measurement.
{"formula": "AgCSO3F3", "space_group": "R-3", "property": "spin–orbit splittings at the band edges", "method": {"name": "r²SCAN with spin–orbit coupling", "program": "dft", "known_error": "In our tests on 11 semiconductors with no atom heavier than tellurium, r²SCAN's split-off energies were typically 5% under the measured ones (in Carrier and Wei, arXiv:cond-mat/0403409), while its gaps are usually too narrow, and its spin splittings have had only one test against measurement (Sakano et al., arXiv:1205.3005)."}, "notes": ["The bands, and so the gap, were made self-consistent with spin–orbit coupling, with no atom moved.", "The crystal has an inversion, which with time reversal keeps every level twofold, so no band's spins are split.", "Coordinates of k are in the reciprocal axes of the conventional cell.", "The remaining notes are on the crystal's structure and ground state.", "r²SCAN+rVV10 puts Cu's and Ag's filled d levels too high, so such a compound's gap is typically 0.8 to 1.5 eV too narrow, and can close."], "values": {"r²SCAN_gap_without_the_coupling_eV": 3.36, "r²SCAN_gap_with_the_coupling_eV": 3.34, "valence_top_at": "near k = (0.33, 0.33, 0.16)", "conduction_bottom_at": "Γ", "valence_spin_splitting_meV": 0, "valence_spin_splitting_coefficient_α_eV_Å": 0, "conduction_spin_splitting_meV": 0, "conduction_spin_splitting_coefficient_α_eV_Å": 0}, "structure": {"cell": {"a": 5.147, "c": 32.539}, "sites": [["Ag", "6c", 0, 0, 0.1654], ["C", "6c", 0, 0, 0.3831], ["S", "6c", 0, 0, 0.4399], ["O", "18f", 0.0072, 0.2784, 0.451], ["F", "18f", 0.0276, 0.2562, 0.6304]], "relaxed_in": "r²SCAN+rVV10", "starting_structure": "a measured one from the Crystallography Open Database"}, "ground_state": {"method": "r²SCAN+rVV10", "program": "dft", "energy_above_hull_meV_per_atom": 127, "magnetic_order": "none"}, "notes_on_the_results": {"notes": ["Without the coupling, neither edge is a threefold level that lies clear of the other bands, so no split-off energy is given.", "The remaining notes are on the crystal's structure and ground state.", "Its volume ends 6% smaller than in the measured structure from which it began. The calculation leaves out thermal and zero-point expansion."]}, "run_times": {"this_property": ["r²SCAN single point (18 atoms, 49 k-points): 4 s on 4 vCPUs (AMD EPYC).", "r²SCAN single point (18 atoms, 196 k-points): 3 s on 16 vCPUs (AMD EPYC).", "r²SCAN single point with band energies (18 atoms, 49 k-points, bands at 47 k-points): 5 s on 16 vCPUs (AMD EPYC).", "r²SCAN single point with band energies, 2 runs (18 atoms, 49 k-points): 8 s (bands at 18 k-points) and 8 s (bands at 15 k-points) on 4 vCPUs (AMD EPYC).", "r²SCAN+SOC single point with band energies (18 atoms, 49 k-points, with a search for the band edges): 3.2 min on 16 vCPUs (AMD EPYC).", "Together these used 54 vCPU-minutes."]}}